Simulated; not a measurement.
{"formula": "Fr2KAm2Si4O14", "space_group": "Cmmm", "property": "plasma frequency and Fermi velocity", "method": {"name": "r²SCAN", "program": "The DFT code and BoltzTraP2 26.3.1", "known_error": "In our tests on 28 metals, its plasma frequencies missed the measured ones by 13% in the median and were mostly too high, most of all in the magnets Fe and FeSn, at 1.7 and 2.6 times the measured."}, "notes": ["In reality an actinide's 5f bands are much changed by spin–orbit coupling and by correlation, which are left out, so these figures are only a rough guide wherever those bands reach the Fermi level.", "These are the figures of the magnetic order that is given, and can change much with that order.", "The remaining notes are on the crystal's structure and ground state.", "Nearly all the compounds of Am and Fr from which the hull is built are copies of like elements' compounds, so a missing competing phase is likelier than usual.", "A partly filled 5f shell has several states in r²SCAN, and a calculation can end in one that is up to 0.1 eV per atom above the lowest, with another gap and another ranking of the magnetic orders. In our tests against measurement, r²SCAN bound trivalent americium too weakly, by about 0.8 eV for each Am atom, and tetravalent by 0.4. So it can make americium divalent where it really isn't.", "The ground state's moments on americium are the spins alone, without the orbital moments that spin–orbit coupling brings. In trivalent americium, the usual kind, the orbital moment cancels the spin, so americium may really have no moment.", "r²SCAN can give a metal moments that are too large, or that the real one lacks, and can choose the wrong order."], "caution": "Some of these results are doubtful; see the notes after them.", "values": {"plasma_frequency_eV": null, "rms_fermi_velocity_1e5_m_per_s": null, "resistivity_times_mean_free_path_1e-16_ohm_m2": null, "spin_polarisation_of_current_percent": null}, "structure": {"cell": {"a": 8.445, "b": 11.693, "c": 7.544}, "sites": [["Fr", "4i", 0, 0.2772, 0], ["K", "2c", 0.5, 0, 0.5], ["Am", "4f", 0.25, 0.25, 0.5], ["Si", "8o", 0.1917, 0, 0.2092], ["O", "4g", 0.2459, 0, 0], ["O", "4j", 0, 0.2484, 0.5], ["O", "4k", 0, 0, 0.213], ["O", "16r", 0.2366, 0.3852, 0.2957]], "relaxed_in": "r²SCAN", "starting_structure": "a guess, made by putting other elements into another crystal's structure, with its cell estimated from like compounds, by learned potentials and a fit to DFT's volumes"}, "ground_state": {"method": "r²SCAN", "program": "dft", "energy_above_hull_meV_per_atom": 0, "magnetic_order": "ferromagnetic", "kind_of_order_is_decided_in_this_method": false}, "notes_on_the_results": {"notes": ["The sums over the Fermi surface are at 300 K, without spin–orbit coupling. The plasma frequency is Drude's, unscreened. All electrons are taken to have one mean free path λ, which isn't calculated. Correlations that make electrons heavier are left out. The figures below failed a check, so they are only a guide, and aren't given as values.", "The plasma frequency is 1.67 eV along a, 0.12 along b and 0.05 along c, with a root mean square of 0.97. The root-mean-square velocity is 4.65 × 10⁵ m/s.", "The resistivity times λ is 116 × 10⁻¹⁶ Ω m² along a, 3300 along b and 12000 along c, with a harmonic mean of 334. A product of over 999 isn't given as a value, since it is only rough, and the k-mesh's noise can make it far too low.", "The mean plasma frequency is 0.97 eV for the majority spin and 0.00 eV for the minority spin, which add in squares. In these sums the two spins have 0.03 and 0.00 states per eV and atom. With one relaxation time, the current's spin polarisation is 100%, in favour of the majority spin.", "These figures aren't settled: between the two densest k-meshes that were used, the lowest, the middle and the highest plasma frequency differ by 0.00, 0.01 and 0.39 eV, and their root mean square by 23%.", "A plasma frequency under 0.2 eV may be mostly the k-mesh's noise.", "These figures fail our check of the slopes at some points, where the interpolated ones are about 33% too shallow.", "The remaining notes are on the crystal's structure and ground state.", "The magnetic order is undecided, since the lowest states are too close to rank with confidence.", "r²SCAN puts the filled 5f levels of americium too high and the empty ones too low, which can close a gap, and then makes its magnetic order unreliable. Such salts are usually insulators, so the real crystal may well have a gap.", "Spin–orbit coupling takes the ground state's density of states at the Fermi level from 0.03 to 0.00 per eV per atom."]}, "run_times": {"this_property": ["r²SCAN single point with band energies, 52 runs (23 atoms, 240 k-points, spin-polarised): from 70 s (bands at 42 k-points) to 8.5 min (bands at 484 k-points) on 16 vCPUs, summing to 4.1 h.", "BoltzTraP2, band interpolation and Boltzmann transport, 5 runs (23 atoms): from 3 s (3 bands, 42 irreducible k-points) to 15 s (4 bands, 1,723 irreducible k-points) on 4 vCPUs (AMD EPYC), summing to 29 s.", "BoltzTraP2, band interpolation and Boltzmann transport, 2 runs (23 atoms, 4 bands): 70 s (4,608 irreducible k-points) and 10 min (13,068 irreducible k-points) on 32 vCPUs.", "Together these used 72 vCPU-hours."]}}